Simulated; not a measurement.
{"formula": "Cs2AgCuF6", "space_group": "I4/mmm", "property": "band gap", "method": {"name": "HSE06, without phonons or spin–orbit coupling", "program": "dft", "known_error": "In our tests on 44 magnetic insulators of 3d metals, HSE06 missed the measured gap, mostly an edge of absorption, by 0.7 eV on average, and was usually too wide."}, "notes": ["Whether the gap is direct is judged in the zone of the magnetic cell, which is twice as large as the crystal's primitive cell and folds its bands.", "The remaining notes are on the crystal's structure and ground state.", "r²SCAN can choose the wrong magnetic order, or give one to a crystal that really has none."], "caution": "The crystal's structure or ground state is in some doubt; see the notes after the results.", "structure": {"cell": {"a": 6.174, "c": 8.561}, "sites": [["Cs", "4d", 0, 0.5, 0.25], ["Ag", "2a", 0, 0, 0], ["Cu", "2b", 0, 0, 0.5], ["F", "4e", 0, 0, 0.2718], ["F", "8h", 0.2784, 0.2784, 0]], "relaxed_in": "r²SCAN", "starting_structure": "a calculated one from the Open Quantum Materials Database"}, "values": {"band_gap_eV": 1.67, "gap_type": "indirect", "least_direct_gap_eV": 1.82}, "ground_state": {"method": "r²SCAN", "program": "dft", "energy_above_hull_meV_per_atom": 0, "band_gap_eV": 0.67, "magnetic_order": "antiferromagnetic"}, "notes_on_the_results": {"notes": ["The remaining notes are on the crystal's structure and ground state.", "Against the structure on which the magnetic orders were first compared, the lowest one's relaxation strains the crystal by up to 1.0%.", "The starting and relaxed structures are both distorted forms of one more symmetric crystal, but about different axes of it. The given structure, and any values by direction, are those of one domain of that distortion. A mixture of domains, or warmth, could average the distortion out."]}, "run_times": {"this_property": ["HSE06 single point with band energies (20 atoms, 32 k-points, bands at 4 k-points, spin-polarised): 27 s on 16 vCPUs (AMD EPYC)."]}}